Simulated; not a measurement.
{"formula": "BaGa2O4", "space_group": "P6_3", "property": "phonon spectrum", "method": {"name": "harmonic phonons by finite displacements in r²SCAN", "program": "The DFT code for the forces and phonopy 4.13 for the interpolation, with our own scripts for the force constants and sums", "known_error": "In our tests of r²SCAN on insulators without moments, the highest optical frequency at Γ, without any longitudinal shift, was typically 1.3% from the measured one (91 crystals) and the entropy at 298 K 1.2% (62), with nine in ten within about 6 and 4%, but one soft polar mode was 30% too low."}, "notes": ["The force constants are from frozen waves at 4 distinct wavevectors, on a superlattice that is at least 17 Å across.", "The LO–TO splitting is from Born charges and ε∞ found by perturbation theory with r²SCAN.", "The sums over the modes are given whether or not the crystal survives to each temperature, and leave out anharmonicity and thermal expansion.", "An instability between the calculated wavevectors could be missed, as could a weak one to a uniform strain.", "The Debye temperature is that of a Debye spectrum with the same mean frequency, and can lie far from the usual one, which rests on the sound waves.", "The dispersion's lines are in the reciprocal axes of the conventional cell, and run from Γ up to the wave that doubles the primitive cell. A point with * is interpolated, which is least sure for the lowest branches, and can make a real mode imaginary. At ζ = 0 the longitudinal modes have their shift for that direction. Only the lowest and the highest modes are listed, and … stands for the rest.", "The remaining notes are on the crystal's structure and ground state.", "The gap in r²SCAN is typically 20 to 30% too narrow, by our tests."], "values": {"has_imaginary_modes": false, "highest_frequency_cm-1": 804, "optical_frequencies_at_gamma_cm-1": [57, 57, 60, 60, 60, 64, 64, 67, 68, 68, 69, 69, 74, 81, 82, 82, 84, 84, 84, 86, 86, 88, 90, 90, 97, 97, 101, 104, 104, 105, 110, 110, 111, 116, 116, 116, 119, 120, 134, 134, 135, 138, 138, 143, 160, 160, 160, 161, 161, 165, 165, 165, 175, 176, 176, 177, 182, 186, 186, 188, 188, 193, 195, 197, 197, 211, 211, 219, 219, 220, 220, 225, 245, 245, 245, 248, 252, 252, 252, 254, 254, 256, 266, 266, 267, 270, 270, 270, 271, 273, 273, 294, 294, 301, 301, 308, 319, 319, 321, 321, 341, 342, 358, 405, 410, 410, 416, 418, 423, 423, 425, 439, 444, 454, 454, 462, 462, 469, 469, 473, 473, 495, 495, 500, 500, 509, 509, 516, 516, 549, 551, 551, 564, 660, 660, 660, 660, 662, 669, 670, 673, 680, 680, 682, 682, 692, 705, 705, 709, 709, 744, 754, 754, 756, 757, 760, 760, 782, 785, 794, 794, 797, 797, 799, 802], "frequencies_at_zone_boundary_cm-1": {"M": [40, 43, 43, 48, 52, 54, 61, 65, 66, 69, 72, 73, 74, 75, 76, 80, 80, 81, 82, 83, 84, 86, 87, 90, 91, 93, 94, 96, 97, 100, 101, 103, 103, 105, 105, 112, 114, 116, 118, 124, 128, 129, 133, 134, 134, 136, 138, 139, 140, 142, 148, 150, 160, 163, 164, 170, 172, 175, 179, 184, 187, 193, 195, 198, 200, 204, 208, 213, 215, 215, 219, 220, 227, 230, 231, 237, 237, 239, 248, 250, 252, 252, 256, 260, 261, 264, 265, 267, 267, 268, 270, 272, 275, 275, 297, 298, 302, 304, 307, 310, 314, 318, 341, 347, 352, 353, 407, 408, 414, 416, 419, 424, 424, 427, 435, 437, 458, 459, 461, 464, 468, 471, 476, 481, 489, 489, 500, 505, 511, 517, 523, 539, 549, 549, 556, 565, 659, 660, 660, 661, 670, 670, 671, 672, 679, 680, 682, 686, 692, 705, 709, 709, 743, 743, 754, 755, 758, 758, 762, 766, 788, 789, 792, 795, 796, 797, 800, 801], "A": [43, 43, 43, 43, 55, 55, 55, 55, 60, 60, 73, 73, 76, 76, 77, 77, 78, 78, 79, 79, 82, 82, 90, 90, 92, 92, 95, 95, 99, 99, 101, 101, 104, 104, 111, 111, 119, 119, 121, 121, 126, 126, 129, 129, 130, 130, 155, 155, 158, 158, 160, 160, 166, 166, 171, 171, 172, 172, 181, 181, 183, 183, 188, 188, 200, 200, 208, 208, 211, 211, 219, 219, 220, 220, 223, 223, 244, 244, 246, 246, 249, 249, 252, 252, 256, 256, 261, 261, 281, 281, 283, 283, 296, 296, 298, 298, 302, 302, 318, 318, 320, 320, 338, 338, 352, 352, 412, 412, 413, 413, 414, 414, 427, 427, 438, 438, 460, 460, 462, 462, 467, 467, 470, 470, 496, 496, 502, 502, 506, 506, 533, 533, 535, 535, 561, 561, 657, 657, 663, 663, 664, 664, 679, 679, 681, 681, 686, 686, 701, 701, 710, 710, 743, 743, 747, 747, 759, 759, 767, 767, 786, 786, 789, 789, 802, 802, 803, 803], "L": [47, 47, 54, 54, 57, 57, 60, 60, 65, 65, 67, 67, 70, 70, 75, 75, 77, 77, 83, 83, 88, 88, 90, 90, 93, 93, 99, 99, 100, 100, 102, 102, 107, 107, 113, 113, 117, 117, 121, 121, 125, 125, 128, 128, 132, 132, 137, 137, 145, 145, 150, 150, 158, 158, 166, 166, 171, 171, 181, 181, 191, 191, 195, 195, 204, 204, 212, 212, 214, 214, 221, 221, 226, 226, 232, 232, 239, 239, 241, 241, 248, 248, 250, 250, 257, 257, 261, 261, 280, 280, 282, 282, 292, 292, 300, 300, 305, 305, 310, 310, 320, 320, 342, 342, 351, 351, 413, 413, 415, 415, 416, 416, 421, 421, 435, 435, 462, 462, 464, 464, 466, 466, 476, 476, 488, 488, 502, 502, 521, 521, 534, 534, 536, 536, 556, 556, 659, 659, 662, 662, 664, 664, 676, 676, 680, 680, 690, 690, 701, 701, 705, 705, 736, 736, 754, 754, 758, 758, 768, 768, 783, 783, 795, 795, 799, 799, 804, 804]}, "dispersion_cm-1": {"(ζ, 0, 0)": {"ζ = 0": [0, 0, 0, 57, 57, 60, 60, 60, 64, 66, 67, 68, 69, 69, 71, 74, 81, 82, 83, 84, 84, "…", 794, 796, 797, 797, 799, 802], "ζ = 1/4*": [22, 24, 44, 53, 54, 57, 60, 63, 64, 66, 68, 69, 71, 72, 74, "…", 795, 796, 797, 800, 802], "ζ = 1/2": [40, 43, 43, 48, 52, 54, 61, 65, 66, 69, 72, 73, 74, 75, 76, "…", 795, 795, 797, 800, 801]}, "(ζ, ζ, 0)": {"ζ = 0": [0, 0, 0, 57, 57, 60, 60, 60, 64, 66, 67, 68, 69, 69, 71, 74, 81, 82, 83, 84, 84, "…", 794, 796, 797, 797, 799, 802], "ζ = 1/3*": [43, 43, 47, 48, 53, 53, 55, 64, 64, 72, 72, 73, 76, 77, 77, 79, 79, 81, 81, 81, 83, 88, 88, "…", 790, 790, 791, 795, 796, 796, 801, 801], "ζ = 1/2": [40, 43, 43, 48, 52, 54, 61, 65, 66, 69, 72, 73, 74, 75, 76, "…", 795, 795, 797, 800, 801]}, "(0, 0, ζ)": {"ζ = 0": [0, 0, 0, 57, 57, 60, 60, 60, 64, 64, 67, 68, 68, 69, 69, 76, 81, 82, 82, 84, 84, 84, 86, 86, 88, "…", 788, 794, 794, 797, 797, 802, 802], "ζ = 1/4*": [24, 25, 43, 50, 53, 55, 56, 60, 61, 63, 69, 70, 71, 72, 76, "…", 792, 799, 801, 802, 803], "ζ = 1/2": [43, 43, 43, 43, 55, 55, 55, 55, 60, 60, 73, 73, 76, 76, 77, 77, 78, 78, 79, 79, 82, 82, 90, 90, 92, 92, 95, 95, 99, 99, 101, 101, "…", 767, 767, 786, 786, 789, 789, 802, 802, 803, 803]}}, "density_of_states": {"bin_width_cm-1": 50, "percent_of_modes": [2, 16, 12, 9, 10, 9, 5, 1, 6, 6, 4, 1, 0, 8, 3, 7, 1]}, "mean_frequency_cm-1": 332, "mean_frequency_by_element_cm-1": {"Ba": 95, "Ga": 255, "O": 430}, "debye_temperature_of_the_mean_frequency_K": 637, "widest_gap_cm-1": 82, "branch_groups": [{"branches": 102, "range_cm-1": [0, 321], "kinetic_energy_percent": {"O": 40, "Ga": 37, "Ba": 23}}, {"branches": 4, "range_cm-1": [334, 358], "kinetic_energy_percent": {"O": 84, "Ga": 15}}, {"branches": 8, "range_cm-1": [405, 428], "kinetic_energy_percent": {"O": 78, "Ga": 22}}, {"branches": 2, "range_cm-1": [435, 448], "kinetic_energy_percent": {"O": 74, "Ga": 26}}, {"branches": 20, "range_cm-1": [454, 575], "kinetic_energy_percent": {"O": 76, "Ga": 24}}, {"branches": 16, "range_cm-1": [657, 711], "kinetic_energy_percent": {"O": 90, "Ga": 10}}, {"branches": 8, "range_cm-1": [735, 770], "kinetic_energy_percent": {"O": 92}}, {"branches": 8, "range_cm-1": [782, 804], "kinetic_energy_percent": {"O": 94}}], "zero_point_energy_meV_per_atom": 61.7, "vibrational_free_energy_meV_per_atom": {"50 K": 61, "100 K": 59, "200 K": 46, "298 K": 25, "600 K": -75, "1000 K": -263}, "vibrational_entropy_J_per_K_mol_atoms": {"50 K": 2.6, "100 K": 7.6, "200 K": 16.7, "298 K": 23.8, "600 K": 38.9, "1000 K": 51.1}, "isochoric_heat_capacity_J_per_K_mol_atoms": {"50 K": 4.8, "100 K": 10.0, "200 K": 16.1, "298 K": 19.5, "600 K": 23.2, "1000 K": 24.3}, "isochoric_specific_heat_at_298_K_J_per_g_K": 0.4, "mean_on_site_force_constant_N_per_m": {"Ba": 91, "Ga": 384, "O": 226}, "rms_displacement_along_one_axis_at_298_K_Å": {"Ba": 0.097, "Ga": 0.08, "O": 0.114}, "rms_displacement_along_one_axis_at_0_K_Å": {"Ba": 0.039, "Ga": 0.038, "O": 0.063}, "rms_displacement_by_axis_at_298_K_Å": {"Ba": {"c": 0.095, "perpendicular to c": 0.098}, "Ga": {"c": 0.084, "perpendicular to c": 0.078}, "O": {"c": 0.127, "perpendicular to c": 0.107}}}, "structure": {"cell": {"a": 10.719, "c": 8.836}, "sites": [["Ba", "2a", 0, 0, 0], ["Ba", "6c", 0.018, 0.5078, 0.4805], ["Ga", "2b", "1/3", "2/3", 0.283], ["Ga", "2b", "1/3", "2/3", 0.7056], ["Ga", "6c", 0.1493, 0.8258, 0.7879], ["Ga", "6c", 0.152, 0.8228, 0.1726], ["O", "2b", "1/3", "2/3", 0.4947], ["O", "6c", 0.0014, 0.6851, 0.6728], ["O", "6c", 0.0072, 0.8327, 0.271], ["O", "6c", 0.0763, 0.7721, 0.9804], ["O", "6c", 0.1696, 0.6672, 0.2295], ["O", "6c", 0.1746, 0.4955, 0.7631]], "relaxed_in": "r²SCAN", "starting_structure": "a calculated one from the Materials Project"}, "ground_state": {"method": "r²SCAN", "program": "dft", "energy_above_hull_meV_per_atom": 6, "magnetic_order": "none"}, "notes_on_the_results": {"notes": ["The optical frequencies at Γ are without the shift of the longitudinal modes, which takes none above the highest.", "The zone's boundary is listed only where a wave doubles the cell. The softest mode there has 51% of its kinetic energy on Ba, 32% on Ga and 17% on O, and moves the atoms mostly perpendicular to c.", "The remaining notes are on the crystal's structure and ground state.", "The crystal lies 6 meV per atom above another structure of this formula, one built by analogy with a form of BaFe₂O₄, in space group Cmc2_1."]}, "run_times": {"this_property": ["r²SCAN single point, 48 runs (56 atoms, 48 k-points): 89 s to 13 min each on 4 vCPUs, summing to 3.2 h.", "r²SCAN single point, 59 runs: from 4 s (56 atoms, 48 k-points) to 6 s (112 atoms, 24 k-points) on one H100 GPU, summing to 5.7 min.", "r²SCAN single point, 147 runs: from 33 s (56 atoms, 48 k-points) to 5.7 min (112 atoms, 24 k-points) on 16 vCPUs, summing to 4.9 h.", "r²SCAN DFPT permittivity and Born charges with their ground state (56 atoms, 3×3×3 k-mesh, further k-points of its own for the field's response): 70 s on 16 vCPUs (AMD EPYC).", "phonopy, phonon spectrum and thermal properties from given force constants (56 atoms): 28 s on 4 vCPUs (Intel Xeon).", "phonopy, phonon density of states from given force constants (56 atoms): 6 s on 4 vCPUs (Intel Xeon).", "phonopy, phonon dispersion from given force constants (56 atoms): 4 s on 4 vCPUs (Intel Xeon).", "Together these used 91 vCPU-hours and 5.7 min of an H100."]}}